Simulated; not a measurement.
{"formula": "La6RhIr2Pt", "space_group": "R3", "property": "Mössbauer parameters", "of": {"nucleus": "193Ir"}, "method": {"name": "r²SCAN", "program": "dft", "known_error": "These runs use's own PAW data, which differ from the ground state's."}, "notes": ["Spin–orbit coupling is left out, which can move the gradients at and beside Ir and Pt. In our tests it moved some heavy elements' by next to nothing, and Bi's in Bi₂Se₃ by over half."], "values": {"sites": {"Ir1": {"isomer_shift_mm_per_s": 3.48, "quadrupole_splitting_mm_per_s": -1.01, "Vzz_1e21_V_per_m2": -6.56, "asymmetry": 0, "Vzz_axis": "along c"}, "Ir2": {"isomer_shift_mm_per_s": 3.52, "quadrupole_splitting_mm_per_s": -1.21, "Vzz_1e21_V_per_m2": -7.86, "asymmetry": 0, "Vzz_axis": "along c"}}, "mean_isomer_shift_mm_per_s": 3.5}, "structure": {"cell": {"a": 7.248, "c": 20.035}, "sites": [["La", "9b", -0.0017, 0.3293, 0], ["La", "9b", 0.0024, 0.658, 0.8353], ["Rh", "3a", 0, 0, 0.2515], ["Ir", "3a", 0, 0, 0.0837], ["Ir", "3a", 0, 0, 0.5844], ["Pt", "3a", 0, 0, 0.7526]], "relaxed_in": "r²SCAN", "starting_structure": "a calculated one from the Alexandria database"}, "ground_state": {"method": "r²SCAN", "program": "dft", "energy_above_hull_meV_per_atom": 35, "magnetic_order": "none"}, "notes_on_the_results": {"notes": ["The parameters are for atoms at rest. Velocities are for the γ ray of 73 keV. The splitting has the sign of eQVzz, for the ground level's tabulated quadrupole moment Q of +751 mb (Stone, IAEA, INDC(NDS)-0833, 2021). A site's number counts its element's sites in the structure's order.", "By Löwdin's projections in the DFT code, Ir1's d orbitals hold 8.13 electrons, and dxy + dx²−y² − (dxz + dyz)/2 − dz² is +0.04, with z along the axis of Vzz; Ir2's d orbitals hold 8.14 electrons, and dxy + dx²−y² − (dxz + dyz)/2 − dz² is +0.02, with z along the axis of Vzz. These counts move charge from anions to cations, so they compare only between sites with like neighbours, and to about 0.03 electron. A positive imbalance makes Vzz more positive, but uneven p orbitals, which aren't counted, often outweigh it.", "The isomer shift is against Ir metal, from the density at the nucleus by a straight line that is fitted to the measured shifts of 7 sites. So few sites make the known error itself unsure, and five of them are complex ions, which we calculated in salts of our own choice."]}, "run_times": {"this_property": ["r²SCAN single point with electric field gradients (10 atoms, 1,600 k-points): 3.7 min on 16 vCPUs (Intel Xeon).", "r²SCAN single point with electric field gradients on a coarser k-mesh as a check (10 atoms, 9×9×9 k-mesh): 5.0 min on 4 vCPUs (Intel Xeon).", "r²SCAN single point (10 atoms, 7×7×7 k-mesh): 23 s on 16 vCPUs (AMD EPYC).", "Together these used 85 vCPU-minutes."]}}